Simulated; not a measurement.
{"formula": "ZnGa2S4", "space_group": "I-4", "property": "the gap in a hybrid made for molecules, with unscreened exchange at long range", "method": {"name": "a long-range corrected hybrid, starting from the crystal as relaxed in r²SCAN", "program": "dft", "settings": {"hybrid": "CAM-B3LYP"}, "run_in": "CAM-B3LYP", "as_run": ["The DFT code calculated the crystal as relaxed in r²SCAN, with no atom moved, in CAM-B3LYP, which has 19% exact exchange at short range and 65% at long range, with parameters fitted to molecules."], "in_general": "CAM-B3LYP (Yanai et al., 2004) and LC-ωPBE (Vydrov and Scuseria, 2006) lack a crystal's screening. Spin–orbit coupling and zero-point motion are left out. Allowing for those, in our tests CAM-B3LYP's gaps were 1 to 3 eV too wide in semiconductors and main-group oxides, and LC-ωPBE's 4 to 5, reaching 5 and 7 with partly filled d shells. CAM-B3LYP was within about 1 eV in alkali halides and alkaline-earth fluorides. The DFT code gives the levels and the moments. Our own scripts find the band edges, taking levels between the k-mesh's points from a like hybrid of shorter range."}, "notes": ["The DFT code calculated the crystal as relaxed in r²SCAN, with no atom moved, in CAM-B3LYP, which has 19% exact exchange at short range and 65% at long range, with parameters fitted to molecules."], "structure": {"cell": {"a": 5.311, "c": 10.399}, "sites": [["Zn", "2a", 0, 0, 0], ["Ga", "2b", 0, 0, 0.5], ["Ga", "2c", 0, 0.5, 0.25], ["S", "8g", 0.241, 0.2503, 0.6301]], "relaxed_in": "r²SCAN", "starting_structure": "a calculated one from the Materials Project"}, "values": {"band_gap_by_CAM-B3LYP_in_eV": 6.25}, "notes_on_the_results": {"notes": ["Band gap (CAM-B3LYP): 6.25 eV, direct, at Γ. r²SCAN's own gap is 2.93 eV, and direct."]}, "run_times": {"this_calculation": ["CAM-B3LYP single point (7 atoms, 75 k-points): 23 s on 16 vCPUs (AMD EPYC).", "The DFT code, double-range-separated hybrid single point with band energies (7 atoms, 75 k-points, bands at 5 k-points): 61 s on 16 vCPUs (AMD EPYC).", "Together these used 22 vCPU-minutes."]}}